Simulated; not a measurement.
{"formula": "Li3Mg2SbO6", "space_group": "C2/m", "property": "effective masses", "method": {"name": "r²SCAN without spin–orbit coupling or phonons, as the bare bands' conductivity masses, averaged over each edge's carriers at 300 K", "program": "The DFT code and BoltzTraP2 26.3.1", "known_error": "In our tests against HSE06 with spin–orbit coupling, r²SCAN's mean masses were 8% off for the electrons of 12 semiconductors and 13% off for the holes of nine, which were mostly too light."}, "notes": ["A carrier's mass is the harmonic mean over directions.", "The distance to the next band is the least at one k-point, among the states within 0.1 eV of the edge.", "Coordinates of k are in the reciprocal axes of the conventional cell.", "The remaining notes are on the crystal's structure and ground state.", "The gap in r²SCAN is typically 20 to 30% too narrow, by our tests."], "caution": "The crystal's structure or ground state is in some doubt; see the notes after the results.", "values": {"electron_mass_mₑ": 0.56, "electron_masses_by_direction_mₑ": {"normal to the bc plane": 0.51, "along b": 0.52, "along c": 0.68}, "electron_density_of_states_mass_mₑ": 0.55, "effective_density_of_conduction_states_at_300_K_per_cm3": 1e+19, "conduction_bottom_at": "Γ", "distance_to_the_next_conduction_band_eV": 3.18, "hole_mass_mₑ": 2.7, "hole_masses_by_direction_mₑ": {"at 2° from the normal to the ab plane": 1.3, "at 2° from a": 4.3, "along b": 6.8}, "hole_density_of_states_mass_mₑ": 11, "effective_density_of_valence_states_at_300_K_per_cm3": 9e+20, "valence_top_at": "zone-boundary point k = (0, 1, 0)", "distance_to_the_next_valence_band_eV": 0.05}, "structure": {"cell": {"a": 5.198, "b": 8.989, "c": 5.164, "beta": 109.77}, "sites": [["Li", "2a", 0, 0, 0], ["Li", "4g", 0, 0.3321, 0], ["Mg", "4h", 0, 0.1666, 0.5], ["Sb", "2d", 0, 0.5, 0.5], ["O", "4i", 0.2575, 0, 0.7265], ["O", "8j", 0.236, 0.3405, 0.7302]], "relaxed_in": "r²SCAN", "starting_structure": "a calculated one, made by putting other elements into a structure from the Materials Project or the Crystallography Open Database and relaxing it with the learned potential PET-OMat"}, "ground_state": {"method": "r²SCAN", "program": "dft", "energy_above_hull_meV_per_atom": 9, "magnetic_order": "none"}, "notes_on_the_results": {"notes": ["The remaining notes are on the crystal's structure and ground state.", "The crystal lies 9 meV per atom above another structure of this formula, one from our own calculations in space group C2."]}, "run_times": {"this_property": ["r²SCAN single point with band energies, 5 runs (12 atoms, 100 k-points): from 4 s (bands at 267 k-points) to 10 s (bands at 320 k-points) on 16 vCPUs, summing to 34 s.", "r²SCAN single point with band energies (12 atoms, 100 k-points, bands at 1 k-point): 12 s on 4 vCPUs (Intel Xeon).", "BoltzTraP2, band interpolation and Boltzmann transport (12 atoms, 6 bands, 677 irreducible k-points): 19 s on 4 vCPUs (Intel Xeon).", "Together these used 11 vCPU-minutes."]}}